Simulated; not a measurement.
{"formula": "SrLaFeTiO6", "space_group": "F-43m", "property": "magnetic ordering temperature, exchange couplings and magnons", "method": {"name": "r²SCAN+U (U = 2.5 eV on Fe and 1.4 eV on Ti) fit to collinear orders' energies, with a classical Monte Carlo", "program": "The DFT code and UppASD 6.0.2", "known_error": "On oxides and fluorides with a U it was mostly too low, and came within a quarter of the measured ordering temperature for 7 of 9 in our first test but only 1 of 11 in a second, where it gave 0.1 to 2 times the measured one, and it was far too high for a ferromagnetic iodide."}, "notes": ["The couplings are from the energies of collinear orders, with the relaxed crystal held. 10 runs were made, in cells of up to 40 atoms. The k-meshes have 16 to 36 points.", "The magnons are from linear spin-wave theory without anisotropy.", "The Curie–Weiss temperature is much rougher than an ordering temperature, and can have the wrong sign where couplings compete.", "A coupling's neighbours are the number of such pairs that an atom of its first site has, on average.", "With the same couplings, quantum spins S would have mean-field and Curie–Weiss temperatures (S + 1)/S times as large as these classical ones.", "With a U the couplings and magnons may still be too strong. Classical spins order too low, which can hide that in the temperature.", "The remaining notes are on the crystal's structure and ground state.", "In our tests on oxides, the gap in r²SCAN with a U missed measured ones by 0.5 eV on average, and was about as often too wide as too narrow.", "r²SCAN+U can choose the wrong magnetic order, or give one to a crystal that really has none."], "structure": {"cell": {"a": 7.842}, "sites": [["Sr", "4a", 0, 0, 0], ["La", "4b", 0.5, 0.5, 0.5], ["Fe", "4c", 0.25, 0.25, 0.25], ["Ti", "4d", 0.75, 0.75, 0.75], ["O", "24g", 0.5029, 0.25, 0.25]], "relaxed_in": "r²SCAN+U (U = 2.5 eV on Fe and 1.4 eV on Ti)", "starting_structure": "a calculated one from the Materials Project"}, "values": {"neel_temperature_K": 54, "mean_field_temperature_K": 74, "curie_weiss_temperature_K": -101, "model_keeps_the_order": true, "magnon_bandwidth_meV": 9.0, "fastest_magnon_speed_km_per_s": 6.2, "mean_spins_with_what_they_induce_μB": {"Fe": 5.0}, "chief_couplings": [{"pair": "Fe–Fe", "distance_Å": 5.55, "neighbours": 12, "spins": "half opposed", "J_meV": -0.58}, {"pair": "Fe–Fe", "distance_Å": 7.84, "neighbours": 6, "spins": "opposed", "J_meV": -3.17}]}, "ground_state": {"method": "r²SCAN+U", "program": "dft", "energy_above_hull_meV_per_atom": 43, "magnetic_order": "antiferromagnetic"}, "notes_on_the_results": {"notes": ["They are fitted to E = −Σ J e·e over pairs of unit vectors, so a positive J favours parallel spins. There are 2 couplings, out to 7.8 Å, which take in those of longer bonds. The fit misses the energies by 0.19 meV per spin, where those energies span 23 meV per spin.", "All of one atom's couplings add up to: Fe +19.0 meV. In such a sum each counts as positive where it favours this order. In the model, parallel spins lie 23 meV per spin above this order, with the structure held.", "In the model this order is stable against every small turn, so no spiral, canting or other order lies lower."]}, "run_times": {"this_property": ["r²SCAN+U single point, 8 runs (spin-polarised): from 18 s (20 atoms, 32 k-points) to 93 s (40 atoms, 16 k-points) on 4 vCPUs (AMD EPYC), summing to 5.0 min.", "r²SCAN+U single point, 2 runs (40 atoms, 16 k-points, spin-polarised): 12 to 27 s each on 16 vCPUs (AMD EPYC).", "UppASD, classical Heisenberg Monte Carlo temperature scan with the model's ground state and spin waves (2 spins and 18 couplings per cell, supercells of some thousands of spins): 16 s on 16 vCPUs (Intel Xeon).", "Together these used 35 vCPU-minutes."]}}